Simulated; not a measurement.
{"formula": "MgCu2Si", "space_group": "Cmcm", "property": "orbital make-up of the electronic states", "method": {"name": "r²SCAN, with Löwdin's projections of the states", "program": "our DFT code", "known_error": "In our tests on 61 crystals, our DFT code and VASP agreed within 0.05 eV on a centre and 1 point on a share nine times in ten, but another choice of orbitals often changes a share by 10 to 60% of itself, and typically moves a centre by 0.1 eV, or by 0.3 for an early metal's d and 0.7 for a metal's p."}, "notes": ["Our DFT code projects the states on free atoms' orbitals, made orthogonal by Löwdin's method, and our own script averages over energy, so counts and shares are approximate.", "A shell's centre is the mean energy of the middle 80% of its filled states, over all its element's atoms, and its marks are the means around their 10% and 90% points. Its count includes its share of the bonds, so a formally empty shell has one too.", "Energies are from the Fermi level, and states are counted down to −12 eV, or −17 for Si 3p. A shell may have gaps between its marks, so its centre is a mean and needn't be a level. Weight in a distant band can pull a mark far out, and the centre too.", "Densities of states are of both spins, and are converged to about 5%, except beside narrow peaks and in dips. Those at the Fermi level are averaged over about 0.1 eV, so beside a steep edge they take in its tail."], "caution": "Some of these results are doubtful; see the notes after them.", "values": {"filled_shells": {"Cu 3d": {"electrons_per_atom": 9.7, "centre_eV": -3.72, "lower_mark_eV": -4.9, "upper_mark_eV": -2.6}, "Si 3p": {"electrons_per_atom": 3.8, "centre_eV": -3.9, "lower_mark_eV": -6.6, "upper_mark_eV": -0.8}}, "states_at_the_fermi_level_per_eV_per_atom": 0.36, "mean_states_per_eV_per_atom_in_ranges_from_the_fermi_level": {"−1.5 to 0 eV": 0.34, "−0.3 to 0 eV": 0.31, "0 to 0.3 eV": 0.33, "0 to 1.5 eV": 0.26}, "shares_at_the_fermi_level_percent": {"Si 3p": 31, "Cu 3d": 16, "the rest": 52}, "states_at_the_fermi_level_per_eV_per_atom_of_its_element": {"Cu 3d": 0.12, "Si 3p": 0.45}}, "structure": {"cell": {"a": 3.842, "b": 9.054, "c": 6.613}, "sites": [["Mg", "4c", 0, 0.0619, 0.25], ["Cu", "8f", 0, 0.3539, 0.0608], ["Si", "4c", 0, 0.7717, 0.25]], "relaxed_in": "r²SCAN", "starting_structure": "a calculated one from the Alexandria database"}, "ground_state": {"method": "r²SCAN", "program": "our DFT code", "energy_above_hull_meV_per_atom": 110, "magnetic_order": "none"}, "notes_on_the_results": {"notes": ["Within 1.5 eV of the Fermi level the density of states, per eV and atom and averaged over about 0.1 eV, is highest (0.49) at −1.25 eV. Within 1.5 eV of the Fermi level it is lowest (0.15) at the upper end of that range.", "The rest of the states lies in shells that aren't named, such as most elements' outer s, or in no orbital, as between the atoms. At the Fermi level it is so large that the named shells are a poor description. Most metals' empty p shells aren't projected on, so their neighbours' counts and shares take in part of that weight."]}, "run_times": {"this_property": ["Our DFT code, r²SCAN single point with density of states (8 atoms, 600 k-points, 3,610-point k-mesh for the density of states): 19 s on 16 vCPUs (AMD EPYC)."]}}